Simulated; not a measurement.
{"formula": "Sr2AuO2Cl", "space_group": "R-3m", "property": "refractive index and optical absorption", "method": {"name": "r²SCAN by independent particles, moved to HSE06's gap, without excitons, local fields, phonons or spin–orbit coupling", "program": "dft", "known_error": "In our tests on 54 crystals with direct gaps over 1.2 eV, it missed the refractive index measured below the gap by 3% on average, while Abbe numbers were about a quarter too high, and absorption near the edge was often only half the measured."}, "notes": ["If p, d or f levels of Au form a band edge, spin–orbit coupling mixes them, which can brighten a weak or forbidden transition, though not one that parity forbids.", "The onsets share the error of HSE06's gap. In our tests on 150 semiconductors to which it gave 1 to 4 eV, HSE06 missed the measured gap by 0.3 eV on average, and was up to about 1 eV too narrow in ionic ones.", "Coordinates of k are in the reciprocal axes of the conventional cell.", "The remaining notes are on the crystal's structure and ground state.", "In our tests on compounds of Rh, Ir, Pd, Pt or Au with oxygen or a halogen, the gap in r²SCAN was typically 30 to 50% narrower than HSE06's, which may itself be too wide.", "With spin–orbit coupling a gap in r²SCAN is usually too narrow, so it needn't be nearer the real one than the gap without."], "caution": "Some of these results are doubtful; see the notes after them.", "values": {"refractive_index_at_long_wavelengths": 1.9, "electronic_permittivity": 3.6, "refractive_index_at_589_nm": 1.95, "birefringence_at_long_wavelengths": 0.005, "birefringence_at_589_nm": 0.002, "abbe_number": 23, "onset_of_direct_absorption_at_1_per_μm_eV": 4.13, "onset_above_band_gap_eV": 0.23, "onset_of_direct_absorption_at_10_per_μm_eV": 4.76, "direct_absorption_at_589_nm_per_μm": 0, "efficiency_of_an_ideal_solar_cell_0.5_μm_thick_by_direct_absorption_percent": 0.0}, "structure": {"cell": {"a": 4.043, "c": 28.173}, "sites": [["Sr", "6c", 0, 0, 0.2417], ["Au", "3a", 0, 0, 0], ["O", "6c", 0, 0, 0.0712], ["Cl", "3b", 0, 0, 0.5]], "relaxed_in": "r²SCAN", "starting_structure": "a guess, made by putting other elements into another crystal's structure, and relaxing or resizing it with learned potentials"}, "ground_state": {"method": "r²SCAN", "program": "dft", "energy_above_hull_meV_per_atom": 0, "magnetic_order": "none"}, "notes_on_the_results": {"notes": ["Every transition is moved up by 0.93 eV, which makes the least direct gap 3.90 eV, as in HSE06. That is also its band gap.", "The transition across r²SCAN's least direct gap, at the zone-boundary point k = (0.5, 0, 0.5), is weak: its Kane energy 2|p|²/m is 0.04 eV, as a mean over polarisations (0.06 across c and 0.00 along c). The first transition at that point whose mean Kane energy is 1 eV or more lies 0.87 eV higher.", "The polarisations' onsets lie close together: their spread, from where one reaches 1 per μm to where all do, is 0.01 eV.", "Up to 11 eV, the mean ε₂, smoothed by 0.1 eV, has 5 peaks, of which the lowest in energy and the most prominent are 3.8 at 5.5 eV, 3.6 at 6.8 eV, 4.1 at 8.9 eV and 4.0 at 10.2 eV.", "Spin–orbit coupling, which is left out, narrows the least direct gap by 0.17 eV, and may move the onsets by as much."]}, "run_times": {"this_property": ["HSE06 single point with band energies (6 atoms, 100 k-points, bands at 2 k-points): 25 s on 16 vCPUs (Intel Xeon).", "r²SCAN single point with independent-particle optics (6 atoms, 121 k-points, 65 bands, k·p interpolation between the k-points): 32 s on 4 vCPUs (Intel Xeon).", "r²SCAN single point with independent-particle optics (6 atoms, 121 k-points, 1 k-point for the optics, 23 empty bands): 15 s on 4 vCPUs (Intel Xeon).", "Together these used 9.8 vCPU-minutes."]}}